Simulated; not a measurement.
{"formula": "Zr3Ge", "space_group": "I-4", "property": "orbital make-up of the electronic states", "method": {"name": "r²SCAN, with Löwdin's projections of the states", "program": "our DFT code", "known_error": "In our tests on 61 crystals, our DFT code and VASP agreed within 0.05 eV on a centre and 1 point on a share nine times in ten, but another choice of orbitals often changes a share by 10 to 60% of itself, and typically moves a centre by 0.1 eV, or by 0.3 for an early metal's d and 0.7 for a metal's p."}, "notes": ["Our DFT code projects the states on free atoms' orbitals, made orthogonal by Löwdin's method, and our own script averages over energy, so counts and shares are approximate.", "A shell's centre is the mean energy of the middle 80% of its filled states, over all its element's atoms, and its marks are the means around their 10% and 90% points. Its count includes its share of the bonds, so a formally empty shell has one too.", "Energies are from the Fermi level, and states are counted down to −17 eV. A shell may have gaps between its marks, so its centre is a mean and needn't be a level. Weight in a distant band can pull a mark far out, and the centre too.", "Densities of states are of both spins, and are converged to about 5%, except beside narrow peaks and in dips. Those at the Fermi level are averaged over about 0.1 eV, so beside a steep edge they take in its tail.", "The rest of the states lies in shells that aren't named, such as most elements' outer s, or in no orbital, as between the atoms. Most metals' empty p shells aren't projected on, so their neighbours' counts and shares take in part of that weight."], "structure": {"cell": {"a": 11.13, "c": 5.467}, "sites": [["Zr", "8g", 0.0292, 0.1384, 0.2291], ["Zr", "8g", 0.0812, 0.6082, 0.019], ["Zr", "8g", 0.1805, 0.7159, 0.4991], ["Ge", "8g", 0.0407, 0.2059, 0.7206]], "relaxed_in": "r²SCAN", "starting_structure": "a calculated one from the Alexandria database"}, "values": {"filled_shells": {"Zr 4d": {"electrons_per_atom": 3.1, "centre_eV": -1.35, "lower_mark_eV": -3.9, "upper_mark_eV": -0.3}, "Ge 4s": {"electrons_per_atom": 1.3, "centre_eV": -8.83, "lower_mark_eV": -9.3, "upper_mark_eV": -6.8}, "Ge 4p": {"electrons_per_atom": 3.1, "centre_eV": -2.71, "lower_mark_eV": -4.1, "upper_mark_eV": -1.0}}, "states_at_the_fermi_level_per_eV_per_atom": 1.07, "mean_states_per_eV_per_atom_in_ranges_from_the_fermi_level": {"−1.5 to 0 eV": 1.19, "−0.3 to 0 eV": 0.97, "0 to 0.3 eV": 0.82, "0 to 1.5 eV": 0.71}, "shares_at_the_fermi_level_percent": {"Zr 4d": 82, "Ge 4p": 5, "Ge 4s": 1, "the rest": 12}, "states_at_the_fermi_level_per_eV_per_atom_of_its_element": {"Zr 4d": 1.17, "Ge 4s": 0.032, "Ge 4p": 0.22}}, "ground_state": {"method": "r²SCAN", "program": "our DFT code", "energy_above_hull_meV_per_atom": 25, "magnetic_order": "none"}, "notes_on_the_results": {"notes": ["Within 1.5 eV of the Fermi level the density of states, per eV and atom and averaged over about 0.1 eV, is highest (1.48) at −0.55 eV. It stays above half of that from −1.53 to +0.18 eV, which reaches beyond those 1.5 eV. Within 1.5 eV of the Fermi level it is lowest (0.46) at +0.35 eV.", "The remaining notes are on the crystal's structure and ground state.", "Another structure of this formula, one from the Materials Project in space group P4_2/n, lies 17 meV per atom below the crystal."]}, "run_times": {"this_property": ["Our DFT code, r²SCAN single point with density of states (16 atoms, 7×7×7 k-mesh, 14×14×14 k-mesh for the density of states): 3.4 min on 16 vCPUs (AMD EPYC)."]}}